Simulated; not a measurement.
{"formula": "HfTiSi", "space_group": "P-62m", "property": "optical response and colour of a metal", "method": {"name": "r²SCAN", "program": "dft", "known_error": "In our tests on 21 metals, its reflectance near 633 nm missed the measured one by 4 percentage points in the median, but by 19 to 28 in copper, TiN and AuAl₂, and in an earlier test by 38 in VN."}, "notes": ["The spectrum is that of independent particles, without local fields or spin–orbit coupling. The free electrons' damping isn't calculated, but taken as 0.1 eV. The transitions between bands are smeared by 0.1 eV, and their lifetimes, which would smooth peaks and dips, are left out.", "A reflectance is a flat surface's at normal incidence, and the colour is that of its mirror reflection in daylight. They and ε are means over polarisations. The film is free-standing and has that mean ε, and the sunlight is AM1.5G. The sphere is far smaller than the wavelength, and a value for a range is a mean over photon energy. The dip is the lowest clear local minimum from 390 to 750 nm, and its place is only rough.", "The lowest plasmon is taken as the first energy at which ε₁ rises through zero with an ε₂ under 2, or under 5 if that zero is sharp. The strongest peak of energy loss can lie far higher. Over 8 eV ε₁ often grazes zero, so the plasmon can be many eV wide, and another zero could have counted. Its energy hasn't been tested against measurement."], "values": {"unscreened_plasma_energy_of_free_electrons_eV": 2.79, "least_unscreened_plasma_energy_over_polarisations_eV": 1.9, "polarisation_of_plasmon_and_onset": "along c", "lowest_plasmon_eV": 18.42, "interband_onset_eV": null, "reflectance_percent": {"450 nm": 40, "550 nm": 51, "633 nm": 56, "650 nm": 56}, "permittivity_at_633_nm": {"ε1": -2.2, "ε2": 20}, "dip_in_reflectance": {"wavelength_nm": 440, "reflectance_percent": 40}, "interband_ε2": {"0.5 eV": 49, "0.75 eV": 34, "1 eV": 28, "1.25 eV": 35, "1.5 eV": 42, "2 eV": 19, "3 eV": 16, "5 eV": 9.2}, "plasmonic_quality_−ε1/ε2_at_633_nm": 0.11, "colour_CIELAB": {"L*": 76, "a*": 3, "b*": 11, "C*": 11}, "sunlight_absorbed_by_an_opaque_piece_percent": 45, "daylight_through_a_10_nm_film_percent": 30, "width_of_hyperbolic_range_eV": 0.0, "absorption_of_a_small_sphere_in_water_um2_per_um3": {"400 to 700 nm": 16, "700 to 1350 nm": 3.8}, "mean_interband_ε2_from_800_to_2500_nm": 35}, "structure": {"cell": {"a": 6.982, "c": 3.646}, "sites": [["Hf", "3f", 0.4058, 0, 0], ["Ti", "3g", 0.7506, 0, 0.5], ["Si", "1a", 0, 0, 0], ["Si", "2d", "1/3", "2/3", 0.5]], "relaxed_in": "r²SCAN", "starting_structure": "a calculated one from the Open Quantum Materials Database"}, "ground_state": {"method": "r²SCAN", "program": "dft", "energy_above_hull_meV_per_atom": 0, "magnetic_order": "none"}, "notes_on_the_results": {"notes": ["The free electrons' plasma energy is 2.79 eV (1.9 across c and 4.0 along c). The plasmon is given for light polarised along c, where the crystal conducts best. That polarisation's ε₁ first rises through zero at 0.71 eV, but with an ε₂ of 26 that is too damped to count as a plasmon. The lowest zero that is sharp, or has little loss, is the plasmon at 18.42 eV.", "Up to 8 eV, the mean ε₂ of the transitions between bands has local peaks of 44 at 1.4 eV, 16 at 3.1 eV and 9.7 at 6.4 eV. For light polarised along c, the ε₂ of the transitions between bands is already over 1 at 0.3 eV, the lowest energy that is looked at, so no onset is given. A clear window, in which it stays under 1 just above the plasmon, is looked for only where the plasmon lies under 5 eV.", "Between 0.5 and 5 eV, a small sphere of it in water absorbs with its most prominent peak at 2.40 eV, where its cross-section for each volume is 20 μm² per μm³ and ε is −1.4 + 11i for the polarisation that absorbs most. By 5 eV that cross-section has risen further, to 47. The sphere's plasmon needs ε₁ near −3.5 and a small ε₂.", "From 1.48 eV to 1.92 eV, ε₁ is negative for one polarisation and positive for another, and that is the widest of several such stretches. But to count as hyperbolic it has to be larger in size than ε₂ in both, and no such range is 0.05 eV wide. Within that stretch it comes nearest at 1.54 eV, where ε is −7.4 + 45i across c and 4.1 + 30i along c."]}, "run_times": {"this_property": ["r²SCAN single point with independent-particle optics (9 atoms, 588 k-points, 76 empty bands, k·p interpolation between the k-points): 41 min on 4 vCPUs (AMD EPYC)."]}}